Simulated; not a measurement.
{"formula": "Ba2InSbSe5", "space_group": "Cmc2_1", "property": "relaxed structure and ground state", "method": {"name": "optB88-vdW", "program": "VASP 6.6.1", "in_general": "The crystal is relaxed with density functional theory in VASP, a plane-wave PAW code, using optB88-vdW, a nonlocal van der Waals functional, with spin. DFT starts from a learned potential's guess (PET-MAD or PET-OMat) where that lies near the starting structure, and from the starting structure too where the guess goes far. A few collinear magnetic orders are tried wherever a moment survives, and the relaxation keeps the starting symmetry unless such an order lowers it. All this is at 0 K, for perfectly ordered crystals, without zero-point energy, spin–orbit coupling or a Hubbard U. VASP gives the energies, forces and stresses, and our own optimiser moves the atoms and the cell, with the stress corrected for the finite cutoff."}, "values": {"volume_Å3_per_atom": 30.48, "density_g_per_cm3": 5.48, "formation_energy_eV_per_atom": -1.258, "band_gap_eV": 0.74, "least_direct_gap_eV": 1.08, "magnetic_order": "none"}, "structure": {"cell": {"a": 4.339, "b": 19.154, "c": 13.204}, "sites": [["Ba", "4a", 0, 0.1135, 0], ["Ba", "4a", 0, 0.1296, 0.3773], ["In", "4a", 0, 0.4402, 0.2418], ["Sb", "4a", 0, 0.218, 0.6654], ["Se", "4a", 0, 0.0447, 0.6277], ["Se", "4a", 0, 0.2833, 0.0225], ["Se", "4a", 0, 0.3103, 0.3225], ["Se", "4a", 0, 0.3561, 0.6863], ["Se", "4a", 0, 0.4957, 0.9142]], "relaxed_in": "optB88-vdW", "starting_structure": "a measured one from the Crystallography Open Database", "before_relaxation": {"space_group": "Cmc2_1", "cell": {"a": 4.305, "b": 18.968, "c": 13.034}, "sites": [["Ba", "4a", 0, 0.1133, 0], ["Ba", "4a", 0, 0.128, 0.3789], ["In", "4a", 0, 0.4389, 0.238], ["Sb", "4a", 0, 0.2205, 0.6642], ["Se", "4a", 0, 0.0442, 0.6281], ["Se", "4a", 0, 0.2834, 0.0225], ["Se", "4a", 0, 0.3099, 0.3173], ["Se", "4a", 0, 0.3561, 0.6868], ["Se", "4a", 0, 0.4982, 0.9101]]}}, "measured": ["Measured at 153 K: a = 4.305 Å, b = 18.968 Å and c = 13.034 Å (Hao et al., Journal of Solid State Chemistry, 2012; COD 1562734). The relaxed volume is 3.1% larger. In the measured cell, the relaxed fractional coordinates put every atom within 0.06 Å of its measured place."], "notes_on_the_results": {"notes": ["Relaxed Ba₂InSbSe₅: space group Cmc2_1, 18 atoms in the primitive cell, 30.48 Å³ per atom, 5.48 g/cm³", "Neighbours: Ba1 and Ba2 have 8 Se at 3.27 to 3.68 Å. In has 4 Se (1 at 2.59, 2 at 2.66 and 1 at 2.71 Å) [InSe₄ tetrahedron, angles 95 to 117°]. Sb has 6 Se at 2.66 to 3.36 Å. Se1 has 2 In at 2.66 Å (109° apart), 1 Sb at 3.36 Å and 2 Ba at 3.47 and 3.68 Å. Se2 has 2 Sb at 2.88 Å (98° apart) and 3 Ba (1 at 3.27 and 2 at 3.34 Å). Se3 has 1 In at 2.71 Å, 2 Sb at 3.05 Å and 3 Ba (2 at 3.51 and 1 at 3.54 Å). Se4 has 1 Sb at 2.66 Å and 4 Ba (2 at 3.33 and 2 at 3.34 Å). Se5 has 1 In at 2.59 Å and 4 Ba (2 at 3.27 and 2 at 3.33 Å). The shortest In–Sb distance is 3.86 Å.", "Formation energy: −1.258 eV per atom, from bcc Ba (space group Im-3m), tetragonal In (space group I4/mmm), rhombohedral Sb (space group R-3m) and trigonal Se (space group P3_121).", "Magnetism: no moments survive from a start with parallel spins.", "Band gap (optB88-vdW): 0.74 eV, indirect, from a point near k = (0.27, 0.99, 0) to Γ. The least direct gap is 1.08 eV, at Γ. Here k is in the reciprocal axes of the conventional cell."]}, "run_times": {"this_calculation": ["VASP, optB88-vdW single point, 2 runs (18 atoms): 77 s (10 k-points, spin-polarised, light settings) and 6.2 min (40 k-points) on 32 vCPUs (AMD EPYC).", "The learned potential PET-OMat, finite-difference Hessian to precondition DFT's relaxation (18 atoms): 14 s on 4 vCPUs (AMD EPYC).", "VASP, optB88-vdW relaxation (18 atoms, 20 k-points, 4 steps): 5.9 min on 32 vCPUs (AMD EPYC).", "VASP, optB88-vdW single point with band energies (18 atoms, 40 k-points, bands at 77 k-points): 7.8 min on 32 vCPUs (Intel Xeon).", "Together these used 11 vCPU-hours."]}}